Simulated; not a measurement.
{"formula": "La20Cu9O40", "space_group": "P-1", "property": "band gap", "method": {"name": "HSE06, without phonons or spin–orbit coupling", "program": "dft", "known_error": "In our tests HSE06 gave no result for about one crystal in 500."}, "notes": ["The remaining notes are on the crystal's structure and ground state.", "r²SCAN can choose the wrong magnetic order, or give one to a crystal that really has none."], "caution": "The crystal's structure or ground state is in some doubt; see the notes after the results.", "structure": {"cell": {"a": 8.925, "b": 10.328, "c": 11.635, "alpha": 99.56, "beta": 109.8, "gamma": 104.05}, "sites": [["La", "2i", 0.0101, 0.3107, 0.9796], ["La", "2i", 0.0162, 0.7989, 0.4879], ["La", "2i", 0.1745, 0.5817, 0.3203], ["La", "2i", 0.1847, 0.0874, 0.8166], ["La", "2i", 0.2031, 0.7002, 0.7703], ["La", "2i", 0.2227, 0.2142, 0.287], ["La", "2i", 0.3769, 0.9837, 0.109], ["La", "2i", 0.381, 0.4907, 0.6167], ["La", "2i", 0.4064, 0.1106, 0.5798], ["La", "2i", 0.4218, 0.6125, 0.0893], ["Cu", "1a", 0, 0, 0], ["Cu", "2i", 0.202, 0.8998, 0.301], ["Cu", "2i", 0.1999, 0.3998, 0.8003], ["Cu", "2i", 0.4, 0.2979, 0.0988], ["Cu", "2i", 0.4017, 0.8032, 0.601], ["O", "2i", 0.0015, 0.2426, 0.7424], ["O", "2i", 0.0615, 0.5374, 0.8938], ["O", "2i", 0.0929, 0.3478, 0.3746], ["O", "2i", 0.0968, 0.9549, 0.1544], ["O", "2i", 0.1079, 0.4453, 0.65], ["O", "2i", 0.1196, 0.0649, 0.4238], ["O", "2i", 0.1347, 0.8591, 0.9029], ["O", "2i", 0.1943, 0.1563, 0.0548], ["O", "2i", 0.2144, 0.6535, 0.5506], ["O", "2i", 0.2601, 0.9413, 0.6892], ["O", "2i", 0.289, 0.7497, 0.171], ["O", "2i", 0.2931, 0.3566, 0.9541], ["O", "2i", 0.3069, 0.8424, 0.4465], ["O", "2i", 0.3162, 0.4563, 0.228], ["O", "2i", 0.3349, 0.2612, 0.7068], ["O", "2i", 0.3965, 0.5586, 0.8564], ["O", "2i", 0.4086, 0.043, 0.3452], ["O", "2i", 0.4625, 0.3392, 0.4938], ["O", "2i", 0.4779, 0.1412, 0.971], ["O", "2i", 0.4938, 0.7593, 0.7538]], "relaxed_in": "r²SCAN", "starting_structure": "a calculated one from the Materials Project"}, "values": {"band_gap_eV": null}, "ground_state": {"method": "r²SCAN", "program": "dft", "energy_above_hull_meV_per_atom": 33, "band_gap_eV": 0.28, "magnetic_order": "antiferromagnetic"}, "notes_on_the_results": {"notes": ["HSE06 gave no result. By the plan of the DFT code, the quick way to the hybrid's levels needs more memory than this cell's run had here, and no run with more gave a result. Another build or program may need far less.", "The remaining notes are on the crystal's structure and ground state.", "Without a U, the gap in r²SCAN of a compound with moments on an open d shell can be several times too narrow."]}, "run_times": {"this_property": ["The DFT code, check of an input that wasn't run, unfinished: 15 s on 32 vCPUs (Intel Xeon)."]}}